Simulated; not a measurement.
{"material": "amorphous SiO₂/largely crystalline HfO₂ with an oxide layer of 50% Po and 50% Zr", "family": "dipole layers between amorphous silica and largely crystalline hafnia", "design": {"dopant": "Zr", "codopant": "Po", "share": 50}, "added_cations_1e14_per_cm2": {"Po": 3.63, "Zr": 3.63}, "method": "Learned potentials made this structure. NEP89 quenched the two films, and PET-MAD relaxed them, and then, with every mass set to 25 u, melted the middle of the stack at 5000 K, held it at 3200 K for 4.5 ps, cooled it to 1400 K in 9 ps and then to 100 K, and relaxed it. r²SCAN at 500 eV (PAW, Γ point, dipole correction) then relaxed it for up to 12 steps, towards 0.12 eV/Å. Atoms tagged 0 stayed where the potentials put them, and those tagged 2 moved as one body. The undoped stacks' and crystalline oxides' values were calculated beforehand in the DFT code, with the same PAW files. A threshold shift is the vacuum step of a blank, which is the same stack with a layer of HfO₂, less this stack's.", "check_against_measurements": "This method missed its check: for six elements, differences between mean shifts were 0.32 V off, where 0.25 was allowed and predicting no change gives 0.44. That supports a large change's direction, and not its size. The other quantities are unchecked. No measured shift was compared for Po. No measured shift was compared for Zr.", "limits": "There is no silicon channel, gate metal or fixed charge, and the layer was put at the interface by hand. The potentials have no explicit long-range electrostatics. PET-MAD's energies favour large dipoles more than r²SCAN's do, so it probably exaggerates differences between layers. The slab's free faces can set its gap. The melt's height is fixed by an assumed volume for each oxide, which the added thickness mostly repeats.", "note": "This is one small glass. Its step scatters from glass to glass by 0.6 to 1.2 V, depending on the layer, so only the mean of many is a prediction. A state's shares are as the DFT code divides it among the atoms, and another division would give other shares.", "zero_of_the_shifts": "The blank only adds HfO₂ to HfO₂, which should shift nothing, yet its vacuum step lies 0.26 ± 0.05 V from that of the stack with no layer, for an unknown cause. So the zero of these shifts is unsure by about that much, and those from the blank were mostly more negative than the measured ones.", "threshold_shift_of_all_cells_V": {"mean": -0.656, "standard_error": 0.065, "cells": 125, "mean_from_the_stack_with_no_layer": -0.385}, "r2SCAN": {"vacuum_step_hafnia_less_silica_eV": -1.245, "slab_gap_eV": 2.807, "highest_filled_state_shares": {"O": 0.88, "Si": 0.01, "Hf": 0.02, "Zr": 0.0, "Po": 0.09}, "lowest_empty_state_shares": {"O": 0.44, "Si": 0.03, "Hf": 0.01, "Zr": 0.01, "Po": 0.51}, "threshold_shift_V": 0.1, "largest_force_left_eV_per_angstrom": 0.201, "dopants": {"Po": {"effective_coordination_number": 4.15, "oxygen_bond_angstrom": 2.128, "share_of_its_oxygens_on_Si": 0.56, "share_of_its_oxygens_on_Hf": 0.38}, "Zr": {"effective_coordination_number": 4.83, "oxygen_bond_angstrom": 2.056, "share_of_its_oxygens_on_Si": 0.37, "share_of_its_oxygens_on_Hf": 0.58}}, "Si_O_Si_bridges": 40, "oxygens_on_one_Si": 16, "O_O_bonds": 0}, "structure_from_the_learned_potentials": {"cell_angstrom": [10.5, 10.5, 29.0], "elements": "O O O O O O O O O Si O O Si Si O Si Si Si O O O O O O O Si O O O O O Si O O O O O O O O O O Si Si Si O Si O O O Si O O O Si Si O O Si Si Si O Si O Si Si O O Si O Si Si O Hf O O Hf Hf Hf O O Hf Hf O O O O Hf O O O O Hf Hf Hf Hf Hf O O O O Hf Hf O O O Hf O Hf O O O Hf Hf O O Hf O O Hf O Hf O O O Hf Hf O O O O O O Hf O O O O O O O O O O O O O O Zr Zr O O O O Po O O Po O Po O O Zr O Zr Po O O", "tags": "011011101101010001010010001001110010000111001101111111010001000001001111211122121221111211221111112221122222122211212222221212211111221222121111111111111111111111111111", "positions_angstrom": [[2.528, 2.356, 7.58], [2.509, 9.675, 9.699], [7.694, 8.226, 9.664], [9.384, 2.866, 5.307], [2.068, 3.1, 12.251], [10.146, 3.273, 11.274], [1.291, 6.395, 13.974], [5.701, 1.542, 7.965], [4.285, 1.325, 9.933], [1.65, 8.281, 9.634], [9.777, 0.232, 5.577], [2.227, 7.317, 10.824], [1.121, 2.605, 8.354], [7.561, 0.956, 11.209], [4.651, 5.591, 5.037], [5.046, 5.304, 8.191], [5.757, 1.38, 6.352], [9.058, 9.208, 9.535], [10.267, 6.33, 7.392], [6.376, 0.028, 11.797], [6.161, 8.542, 7.695], [0.676, 4.146, 8.197], [5.09, 4.467, 14.875], [8.3, 8.687, 6.025], [2.06, 7.514, 8.178], [2.782, 2.344, 5.961], [0.58, 0.869, 12.17], [6.246, 7.569, 5.252], [6.214, 5.723, 7.16], [0.029, 8.499, 9.881], [8.663, 0.029, 10.435], [9.273, 4.637, 11.241], [2.756, 3.814, 5.273], [6.211, 10.37, 5.878], [6.853, 2.057, 10.213], [10.495, 1.789, 7.512], [9.468, 9.701, 8.031], [2.093, 6.323, 5.868], [4.251, 1.66, 5.739], [5.074, 9.148, 9.922], [8.09, 1.783, 12.514], [3.52, 5.265, 12.639], [6.706, 8.83, 6.198], [8.045, 3.649, 5.893], [5.104, 5.7, 15.97], [3.782, 10.411, 11.916], [3.29, 5.213, 5.856], [6.61, 9.59, 16.375], [1.076, 8.517, 15.652], [5.269, 6.597, 9.245], [3.923, 10.255, 10.296], [5.248, 3.904, 9.107], [6.195, 6.96, 15.813], [7.943, 4.616, 12.059], [1.117, 7.121, 6.907], [5.106, 0.423, 12.722], [1.428, 1.684, 5.312], [7.371, 4.934, 5.065], [9.78, 4.975, 8.159], [0.897, 2.24, 11.449], [6.162, 5.963, 5.554], [6.855, 2.518, 5.917], [9.676, 9.382, 6.46], [8.59, 4.231, 7.333], [10.389, 1.69, 5.881], [6.075, 8.077, 9.214], [3.717, 4.89, 7.386], [0.492, 8.458, 6.215], [6.384, 8.116, 16.997], [10.415, 5.715, 11.964], [5.491, 2.283, 9.352], [10.368, 6.758, 13.317], [3.614, 9.135, 23.963], [0.4, 9.233, 17.556], [2.531, 2.631, 18.007], [2.023, 3.911, 15.184], [1.865, 2.734, 23.533], [1.866, 7.983, 23.53], [0.006, 4.324, 18.475], [7.117, 6.694, 23.899], [3.558, 2.741, 20.263], [3.614, 5.319, 22.432], [5.366, 7.982, 23.531], [8.881, 5.534, 18.481], [5.125, 10.178, 14.101], [10.376, 8.063, 19.235], [3.487, 1.813, 15.215], [0.119, 0.07, 22.432], [0.216, 0.307, 20.405], [0.008, 3.147, 16.911], [0.113, 3.885, 23.956], [5.364, 9.45, 22.143], [1.884, 1.501, 19.819], [5.287, 1.426, 19.822], [5.428, 7.147, 19.939], [1.837, 6.832, 19.719], [4.915, 0.463, 15.895], [7.143, 0.677, 20.239], [0.116, 6.695, 23.899], [3.617, 1.445, 23.905], [1.866, 4.199, 22.141], [8.705, 7.088, 19.807], [3.541, 9.454, 18.379], [8.868, 9.454, 22.139], [1.868, 1.472, 21.951], [8.869, 6.724, 21.945], [8.865, 2.732, 23.526], [0.116, 9.137, 23.957], [9.06, 1.344, 19.745], [7.113, 3.883, 23.952], [5.362, 1.47, 21.945], [7.117, 1.444, 23.896], [7.13, 4.397, 18.298], [3.723, 4.101, 18.818], [5.365, 6.722, 21.947], [9.2, 8.745, 16.422], [5.364, 2.733, 23.526], [8.865, 4.202, 22.138], [8.871, 1.474, 21.943], [0.115, 5.318, 22.431], [1.868, 6.721, 21.947], [7.116, 0.067, 22.43], [0.306, 2.771, 19.754], [3.616, 3.886, 23.958], [5.175, 8.102, 18.077], [7.115, 5.319, 22.43], [3.616, 0.068, 22.436], [0.146, 5.666, 20.316], [5.163, 5.186, 17.562], [0.065, 5.906, 16.724], [3.729, 5.562, 20.239], [3.547, 8.056, 19.997], [1.868, 9.447, 22.139], [8.867, 7.985, 23.527], [8.424, 3.0, 18.804], [3.615, 6.694, 23.902], [0.116, 1.444, 23.902], [5.363, 4.2, 22.136], [7.076, 8.161, 20.29], [7.116, 9.135, 23.956], [4.938, 0.533, 18.065], [7.6, 7.417, 17.824], [6.86, 5.552, 20.081], [5.623, 3.132, 18.855], [0.398, 0.542, 15.855], [2.036, 7.906, 17.931], [10.425, 8.253, 12.715], [7.599, 4.722, 16.367], [1.754, 6.661, 15.914], [3.443, 3.512, 13.946], [9.121, 6.459, 14.276], [9.266, 5.176, 9.682], [9.18, 10.16, 14.041], [6.705, 1.739, 15.268], [2.119, 5.297, 11.279], [3.618, 0.189, 20.256], [3.635, 9.608, 16.395], [6.971, 3.061, 13.698], [1.797, 0.106, 18.26], [8.61, 0.175, 15.991], [3.676, 6.392, 15.836], [1.344, 2.102, 9.866], [1.594, 2.217, 16.288], [5.134, 2.143, 12.928], [8.697, 6.375, 16.238], [0.664, 9.877, 13.802], [9.408, 0.181, 18.144], [1.946, 5.216, 18.426]]}, "structure_after_r2SCAN": {"cell_angstrom": [10.5, 10.5, 29.0], "elements": "O O O O O O O O O Si O O Si Si O Si Si Si O O O O O O O Si O O O O O Si O O O O O O O O O O Si Si Si O Si O O O Si O O O Si Si O O Si Si Si O Si O Si Si O O Si O Si Si O Hf O O Hf Hf Hf O O Hf Hf O O O O Hf O O O O Hf Hf Hf Hf Hf O O O O Hf Hf O O O Hf O Hf O O O Hf Hf O O Hf O O Hf O Hf O O O Hf Hf O O O O O O Hf O O O O O O O O O O O O O O Zr Zr O O O O Po O O Po O Po O O Zr O Zr Po O O", "tags": "011011101101010001010010001001110010000111001101111111010001000001001111211122121221111211221111112221122222122211212222221212211111221222121111111111111111111111111111", "positions_angstrom": [[2.528, 2.356, 7.58], [2.52, 9.737, 9.659], [7.706, 8.24, 9.668], [9.384, 2.866, 5.307], [2.267, 3.126, 12.232], [10.307, 3.522, 11.461], [1.288, 6.32, 13.522], [5.701, 1.542, 7.965], [4.319, 1.358, 9.947], [1.692, 8.313, 9.616], [9.777, 0.232, 5.577], [2.34, 7.427, 10.828], [1.121, 2.605, 8.354], [7.637, 0.973, 11.145], [4.651, 5.591, 5.037], [5.046, 5.304, 8.191], [5.757, 1.38, 6.352], [9.089, 9.193, 9.528], [10.267, 6.33, 7.392], [6.44, 0.042, 11.696], [6.161, 8.542, 7.695], [0.676, 4.146, 8.197], [5.325, 4.429, 14.777], [8.3, 8.687, 6.025], [2.06, 7.514, 8.178], [2.782, 2.344, 5.961], [0.638, 1.042, 12.244], [6.246, 7.569, 5.252], [6.214, 5.723, 7.16], [0.066, 8.49, 9.855], [8.746, 0.036, 10.408], [9.2, 4.714, 11.219], [2.756, 3.814, 5.273], [6.211, 10.37, 5.878], [6.918, 2.077, 10.164], [10.495, 1.789, 7.512], [9.468, 9.701, 8.031], [2.093, 6.323, 5.868], [4.251, 1.66, 5.739], [5.074, 9.159, 9.902], [8.191, 1.772, 12.449], [3.781, 5.329, 12.675], [6.706, 8.83, 6.198], [8.045, 3.649, 5.893], [5.279, 5.696, 15.822], [3.832, 10.429, 11.904], [3.29, 5.213, 5.856], [6.772, 9.581, 16.238], [1.217, 8.374, 15.371], [5.279, 6.602, 9.242], [3.942, 10.282, 10.273], [5.275, 3.913, 9.099], [6.361, 6.96, 15.666], [7.838, 4.499, 11.993], [1.117, 7.121, 6.907], [5.198, 0.432, 12.65], [1.428, 1.684, 5.312], [7.371, 4.934, 5.065], [9.78, 4.975, 8.159], [0.988, 2.389, 11.481], [6.162, 5.963, 5.554], [6.855, 2.518, 5.917], [9.676, 9.382, 6.46], [8.59, 4.231, 7.333], [10.389, 1.69, 5.881], [6.082, 8.079, 9.214], [3.717, 4.89, 7.386], [0.492, 8.458, 6.215], [6.54, 8.106, 16.853], [10.025, 6.047, 11.752], [5.525, 2.303, 9.343], [10.247, 6.924, 13.094], [3.779, 9.094, 23.788], [0.591, 9.188, 17.329], [2.665, 2.573, 17.839], [2.241, 4.005, 15.07], [2.03, 2.694, 23.357], [2.03, 7.942, 23.355], [0.157, 4.28, 18.3], [7.282, 6.653, 23.724], [3.721, 2.709, 20.086], [3.779, 5.278, 22.257], [5.53, 7.942, 23.356], [9.042, 5.512, 18.295], [5.314, 10.158, 14.009], [10.54, 8.017, 19.014], [3.625, 1.816, 15.089], [0.284, 0.029, 22.256], [0.372, 0.278, 20.238], [0.129, 3.116, 16.708], [0.278, 3.844, 23.781], [5.529, 9.409, 21.968], [2.034, 1.442, 19.663], [5.446, 1.4, 19.658], [5.593, 7.092, 19.772], [2.005, 6.775, 19.53], [5.042, 0.475, 15.774], [7.304, 0.657, 20.055], [0.281, 6.655, 23.724], [3.781, 1.404, 23.73], [2.031, 4.158, 21.966], [8.878, 7.06, 19.651], [3.704, 9.418, 18.225], [9.032, 9.413, 21.964], [2.032, 1.431, 21.776], [9.033, 6.684, 21.769], [9.03, 2.692, 23.35], [0.281, 9.096, 23.781], [9.224, 1.308, 19.585], [7.277, 3.842, 23.777], [5.527, 1.43, 21.77], [7.281, 1.403, 23.72], [7.287, 4.344, 18.13], [3.875, 4.053, 18.647], [5.53, 6.681, 21.772], [9.369, 8.72, 16.258], [5.528, 2.692, 23.351], [9.029, 4.161, 21.962], [9.036, 1.433, 21.768], [0.28, 5.278, 22.255], [2.033, 6.68, 21.772], [7.28, 0.026, 22.255], [0.463, 2.728, 19.562], [3.78, 3.845, 23.783], [5.331, 8.078, 17.915], [7.279, 5.278, 22.255], [3.78, 0.027, 22.261], [0.312, 5.628, 20.12], [5.309, 5.215, 17.419], [0.234, 5.831, 16.506], [3.876, 5.513, 20.055], [3.686, 8.004, 19.81], [2.033, 9.406, 21.964], [9.031, 7.945, 23.352], [8.59, 2.964, 18.617], [3.78, 6.653, 23.727], [0.28, 1.403, 23.727], [5.528, 4.159, 21.961], [7.231, 8.107, 20.132], [7.281, 9.094, 23.78], [5.112, 0.48, 17.91], [7.759, 7.426, 17.687], [7.029, 5.509, 19.894], [5.767, 3.083, 18.633], [0.66, 0.48, 15.752], [2.198, 7.808, 17.683], [10.47, 8.426, 12.61], [7.752, 4.716, 16.204], [1.922, 6.584, 15.749], [3.656, 3.525, 13.801], [9.169, 6.593, 14.204], [9.15, 5.09, 9.63], [9.3, 10.295, 13.985], [6.874, 1.68, 15.233], [2.11, 5.569, 11.701], [3.789, 0.155, 20.081], [3.751, 9.613, 16.236], [7.142, 3.046, 13.656], [1.948, 0.005, 18.158], [8.689, 0.161, 15.934], [3.85, 6.38, 15.602], [1.297, 2.155, 9.886], [1.748, 2.238, 16.113], [5.266, 2.151, 12.877], [8.853, 6.389, 16.157], [0.762, 9.98, 13.707], [9.58, 0.148, 17.983], [2.106, 5.167, 18.222]]}, "run_times": ["melt and quench of 2 cells with the learned potential PET-MAD, 64 runs (168 atoms): 2,238 to 5,325 s each on 4 vCPUs (AMD EPYC, Intel Xeon).", "r²SCAN relaxation, 127 runs (168 atoms): 553 to 5,381 s each on 16 vCPUs (AMD EPYC, Intel Xeon).", "HSE06 single point, 4 runs (168 atoms): 785 to 1,457 s each on 16 vCPUs (AMD EPYC, Intel Xeon)."]}